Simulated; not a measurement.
{"property": "core-level binding energies and their shifts (XPS)", "surface": "α-cristobalite SiO₂(101) with 2.4 OSiMe₃ and 2.4 OH per nm²", "species": "TaF5 (tantalum pentafluoride), adsorbed whole. Its Ta is bonded to 1 O of the surface. It accepts 1 hydrogen bond.", "structure_from": "r²SCAN+rVV10 in our DFT code relaxed it, after a search with a learned potential. It's the lowest structure found in which the adsorbate stays whole, and its reactions, which may lead lower, weren't searched for. In that functional it lies at -1.21 eV from the clean slab and the free adsorbate.", "series": ["Core levels after adsorption of compounds of Ta on α-cristobalite SiO₂(101) with 2.4 OSiMe₃ and 2.4 OH per nm², changing the ligands", "Core levels after adsorption of TaF5 on the metals, nitrides and oxides that meet in selective deposition, changing the surface"], "slab": "The slab was cut from the bulk crystal, with two sheets of tetrahedra. Its lowest layers are held at the bulk's places, and their cut bonds are capped with H. Its top was annealed with the learned potential PET-MAD-S 1.6, and r²SCAN+rVV10 then chose among several forms. SiMe₃ took the place of H in half of the silanols. Here its cell has 64 O, 36 Si, 48 H, 12 C, Ta and 5 F in all, on 1.63 nm², which makes 0.61 of the added species per nm². The groups are crowded, and this is one of several ways to place them.", "definition": "A binding energy is the energy that takes one electron out of that atom's core shell, with the other electrons relaxed and the nuclei held, as in the main line of an X-ray photoelectron spectrum (XPS). It counts from the clean face's vacuum level, with the substrate's own lines held where they are on the clean face, as spectra are aligned in practice. A measured spectrum counts from the sample's Fermi level, and so lies several eV lower, so it's the distances between the lines here, the substrate's included, that compare with one. A shift is this line less the other, so that a positive one is a higher binding energy. Its initial-state part is the change in the depth of the shell's Kohn–Sham level without a hole, and its final-state part is the rest, which is negative where the hole is better screened. Satellites, multiplets and vibrations are left out.", "method": "Plane-wave PAW DFT in VASP 6.6.1, in r²SCAN, HSE06 and PBEsol, all on that one structure, with a cutoff of 450 eV, real-space projectors, Gaussian smearing of 0.05 eV, the Γ point, and the Coulomb kernel cut off across the vacuum. The PAW files are O, Si_GW, H, C, Ta_pv and F. Each energy is the difference of two self-consistent total energies, with and without the hole (ΔSCF). The hole is spherical and has no spin, and the rest of the core is frozen. The runs have no spin. The electron leaves the slab. Our own classical correction turns the thin slab, with a hole in every cell, into a thick solid with one hole. It treats the hole as a charge in a layered dielectric (after Komsa and Pasquarello, Phys. Rev. Lett. 110, 095505, 2013), whose permittivity is the slab's own answer to a field in r²SCAN. With a hole the bands' fillings are held, with few or no empty bands, so VASP's warnings of too few bands and of their order are expected. The energy is minimised until a step gains under 3 meV, or for at most 16 steps (twice, if those still gain over 30), in PBEsol from the ground state's orbitals, and then in each other functional from the last one's. That aims at the state which grows out of the ground state, though where the hole pulls an empty level down, electrons can drift into it. Charges are Bader's, from critic2, and count the hole's own. They're only a rough guide to a shift, since a hole makes its atom's basin swell, and the border between two atoms of one element moves easily. So a species' gain of Bader electrons overstates what the hole draws from the slab, most of all where its atom is bonded to the surface. A bond here is a distance within about 0.4 Å of the sum of two covalent radii.", "scale": "The calculation gives only differences, so each functional is made to match one measured line of each element, which no shift depends on: Ta 4f7/2 at 21.6 eV from the Fermi level in tantalum (as given by the X-Ray Data Booklet), with HSE06 made to match r²SCAN on TaCl5 gas instead; F 1s at 694.31 eV in HF gas (as given by Beach, 1985); O 1s at 539.9 eV in H2O gas (as given by Ozaki et al., 2016); Si 2p3/2 at 107.1 eV in SiH4 gas (our estimate from the 107.3 eV that Ozaki et al., 2016 give for Si 2p, which we take for the doublet's centre). ", "known_errors": "Our lab check was on OH, water and small molecules on oxides, half of them on TiO₂. r²SCAN missed 14 measured shifts between two lines of one element in one sample by 0.30 eV on average, or 11% of their mean size (HSE06 by 0.31 eV and PBEsol by 0.29 eV), and by 1.1 at most, and had the right sign in 14 of the 14 of 0.2 eV or more. It missed 4 distances between lines of unlike elements by 0.34 eV on average, or 0.16% (HSE06 by 0.26 eV and PBEsol by 0.53 eV), and by 0.5 at most. That met our own marks. It had no case like this one, with such a species on this sort of substrate, so these values' errors may be larger. A transition metal's own line in a compound is less sure: r²SCAN missed 6 measured shifts of Ti, Cr, Fe and Co between gases by 0.45 eV on average, or 18% (HSE06 by 0.30 eV). The scale of Ta is set in a metallic crystal, and carries over to other materials less well. On such scales r²SCAN's binding energies of gases were off from measurements by -0.1 to +0.1 eV for Sn, -1.2 to -0.3 eV for Ti, -1.1 to -0.3 eV for Cr, +0.3 to +0.4 eV for Fe and +0.2 to +0.9 eV for Co (at most 0.3%), and no other element was tested. A distance between such a line and another element's has that error too, and shifts between like compounds should be surer. On the molecules by which we chose the PAW files, r²SCAN's shifts differed on average from those of all-electron PySCF, whose whole core relaxes, by 0.19 eV for Ta (6%; 3 molecules; 0.07 eV in the final-state part alone), 0.03 eV for F (3%; 8 molecules; 0.01 eV in the final-state part alone), 0.03 eV for O (2%; 8 molecules; 0.05 eV in the final-state part alone) and 0.18 eV for Si (7%; 6 molecules; 0.11 eV in the final-state part alone). In tests on a few insulators and semiconductors, a line moved by 0.03 eV on average and 0.16 at most with the holes twice as far apart, at the same coverage (21 holes, in PBEsol); by 0.03 eV on average and 0.10 at most with a thicker slab (9 holes, in PBEsol); by 0.01 eV on average and 0.08 at most with a finer k-mesh (15 holes, in PBEsol); by 0.03 eV on average and 0.13 at most with a cutoff of 600 eV and exact projectors (9 holes, in r²SCAN). Between our thin slabs of one compound, the distance of the substrate's own lines from each other varies by up to about 0.4 eV (0.7 in SrTiO₃). No shift of a surface species from a free molecule was checked against measurements, and such a one also has the error of the face's vacuum level. The lines are for this coverage, and include the field of the species in the other cells. In three PBEsol tests outside metals, a quarter of the coverage moved a line by 0.14 to 0.37 eV, or 14 to 27% of the species' change to the vacuum level. A line also depends on its structure: bonds 0.02 Å shorter moved one molecule's Hf 4f by 0.22 eV.", "substrate": {"about": "Its own lines are of a hole on one atom near the clean slab's middle, which is only 7 Å under its outermost atoms, moved by their initial-state shifts to the mean of that element's atoms there.", "binding_energy_eV": {"Si 2p3/2": {"r²SCAN": 107.84, "HSE06": 107.87, "PBEsol": 107.58}, "O 1s": {"r²SCAN": 537.27, "HSE06": 537.23, "PBEsol": 537.22}}, "electronic_permittivity_in_the_slab's_middle_in_r²SCAN": 2.2, "change_of_the_vacuum_level_from_the_clean_face's_in_r²SCAN_eV": 0.38}, "lines": [{"line": "Ta 4f7/2", "atom": "Ta1", "which_is": "Ta in TaF5, bonded to 5 F, and to O of the surface", "atoms_like_it_with_itself": 1, "bond_lengths_ang": {"F": [1.85, 1.88, 1.88, 1.88, 1.9], "surface O": [2.22]}, "height_over_the_clean_face's_outermost_heavy_atom_ang": -1.4, "doubt": "Its energy was slow to settle, probably as electrons drifted into a level that the hole pulls down. So every functional's value may include some or all of that transfer, and a measured line may be split, or lie higher. ", "binding_energy_eV": {"r²SCAN": 33.72, "HSE06": 33.95, "PBEsol": 33.05}, "shifts": [{"from": "free TaF5's Ta bonded to 5 F", "eV": {"r²SCAN": -2.26, "HSE06": -2.18, "PBEsol": -2.29}, "initial-state_part_in_r²SCAN_eV": -0.96, "final-state_part_in_r²SCAN_eV": -1.3}], "in_r²SCAN": {"bader_charge_without_and_with_the_hole_e": [3.14, 3.08], "species'_gain_of_bader_electrons_with_the_hole": 0.32, "correction_for_the_hole's_images_already_included_eV": 2.16}}, {"line": "F 1s", "atom": "F2", "which_is": "F in TaF5, bonded to Ta", "atoms_like_it_with_itself": 4, "bond_lengths_ang": {"Ta": [1.9]}, "hydrogen_bonds": ["accepted from O, 1.89 Å from the H"], "height_over_the_clean_face's_outermost_heavy_atom_ang": -2.0, "binding_energy_eV": {"r²SCAN": 690.64, "HSE06": 690.61, "PBEsol": 690.57}, "shifts": [{"from": "free TaF5's F bonded to Ta (the mean of 5 such atoms, at 693.10 eV in r²SCAN, which lie from 692.56 to 693.46)", "eV": {"r²SCAN": -2.46, "HSE06": -2.51, "PBEsol": -2.51}, "initial-state_part_in_r²SCAN_eV": -1.34, "final-state_part_in_r²SCAN_eV": -1.12}], "in_r²SCAN": {"bader_charge_without_and_with_the_hole_e": [-0.68, 0.03], "species'_gain_of_bader_electrons_with_the_hole": 0.1, "range_of_the_like_atoms'_initial-state_shifts_from_this_one_eV": [-0.06, 0.13], "correction_for_the_hole's_images_already_included_eV": 2.14}}, {"line": "F 1s", "atom": "F3", "which_is": "F in TaF5, bonded to Ta", "atoms_like_it_with_itself": 1, "bond_lengths_ang": {"Ta": [1.85]}, "height_over_the_clean_face's_outermost_heavy_atom_ang": 0.3, "binding_energy_eV": {"r²SCAN": 691.52, "HSE06": 691.53, "PBEsol": 691.43}, "shifts": [{"from": "free TaF5's F bonded to Ta (the mean of 5 such atoms, at 693.10 eV in r²SCAN, which lie from 692.56 to 693.46)", "eV": {"r²SCAN": -1.58, "HSE06": -1.59, "PBEsol": -1.65}, "initial-state_part_in_r²SCAN_eV": -0.62, "final-state_part_in_r²SCAN_eV": -0.96}], "in_r²SCAN": {"bader_charge_without_and_with_the_hole_e": [-0.62, 0.07], "species'_gain_of_bader_electrons_with_the_hole": 0.12, "correction_for_the_hole's_images_already_included_eV": 2.24}}, {"line": "O 1s", "atom": "O4", "which_is": "surface O bonded to H and Si, and to Ta of the species", "atoms_like_it_with_itself": 1, "bond_lengths_ang": {"H": [0.97], "Si": [1.69], "species Ta": [2.22]}, "height_over_the_clean_face's_outermost_heavy_atom_ang": -3.4, "binding_energy_eV": {"r²SCAN": 539.29, "HSE06": 539.31, "PBEsol": 539.13}, "shifts": [{"from": "the substrate's own line", "eV": {"r²SCAN": 2.02, "HSE06": 2.08, "PBEsol": 1.91}, "initial-state_part_in_r²SCAN_eV": 1.8, "final-state_part_in_r²SCAN_eV": 0.22}], "in_r²SCAN": {"bader_charge_without_and_with_the_hole_e": [-1.46, -0.9], "correction_for_the_hole's_images_already_included_eV": 2.08}}], "agreement_of_the_functionals": {"shifts_whose_sign_they_agree_on": 4, "shifts_whose_sign_they_disagree_on": 0, "their_mean_span": "0.10 eV, or 5% of the shifts' mean size"}, "clean_face's_top_atoms'_binding_energies_in_r²SCAN_eV": ["O bonded to H and Si, 3.3 Å deep: 537.76", "O bonded to 2 Si, 2.7 Å deep: 536.72"], "structure": {"about": "In Å, with z along the outward normal. The atoms with lines are numbered, and the rest of the species and the slab's nearest atoms follow.", "cell_ang": [[12.857, 0.0, 0.0], [-2.052, 12.692, 0.0], [0.0, 0.0, 23.0]], "atoms": ["Ta1 0.00 0.00 0.00", "F2 1.70 -0.54 -0.66", "F3 0.29 -0.71 1.68", "O4 -0.26 0.90 -2.01", "F -0.72 -1.48 -0.91", "F -1.75 0.57 0.35", "F 0.60 1.76 0.25", "H -0.35 1.87 -1.96", "Si -0.26 0.22 -3.55", "H 2.85 -1.67 -1.65", "H -2.77 -2.34 -0.65", "H 0.52 3.76 1.61", "H 2.44 2.67 1.73", "O 0.52 1.25 -4.50", "O 0.53 -1.16 -3.42", "O -1.77 -0.03 -4.02", "H -0.36 -3.59 0.75", "H 3.94 -1.74 0.41", "H 4.46 -0.23 -0.32", "H -4.32 -0.54 0.70", "O 3.41 -2.41 -1.93", "H 3.12 1.06 1.51", "O 3.54 1.73 -1.30", "O -0.37 -3.64 -3.01", "C 3.36 2.12 1.54", "C -3.40 -3.13 -0.23", "C 4.72 -0.98 0.43", "C 0.64 4.82 1.42", "H -2.35 3.84 0.52", "O 0.05 3.71 -3.81", "O -0.23 4.57 -1.36"]}, "run_times": ["the ground state of a slab in VASP, in PBEsol and then r²SCAN and then HSE06, with its answer to a field (166 atoms): 1,310 s on 16 vCPUs (AMD EPYC).", "a core hole of a slab in VASP, in PBEsol and then r²SCAN and then HSE06, 4 runs (166 atoms): 1,094 to 1,420 s each on 16 vCPUs (AMD EPYC)."]}